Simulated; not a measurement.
{"material": "Ga(010) on MoB(112) (α-MoB structure)", "family": "metal films on borides", "design": {"metal": "Ga(010)", "substrate": "MoB(112)"}, "interface": "Ga(010) on MoB(112) (α-MoB structure)", "metal_structure": "α-gallium", "model": "A clean film on a clean face, at 0 K. It is strained to a common cell with at least six of its atoms to a layer, and never to a smaller one or a multiple of that, even where the two lattices match, so it usually meets the face at many different sites. The work of adhesion is the work to part them, or twice the metal's surface energy if that is less. The contact angle follows from it by the Young–Dupré equation.", "method": "r²SCAN+rVV10 with PAW at 450 eV, in the DFT code. The learned potential PET-MAD searched for the face's reconstruction and the film's placing, and DFT relaxed the lowest that it found, with the ceramic's lower half held and the film's outer layers rigid. There is no dipole correction. Each material's crystal and surface energy, and an insulator's band edges, were calculated once beforehand, and aren't among this design's timed runs.", "check_against_measurements": {"summary": "The work of adhesion was compared with published wetting, mostly read at second hand (Samsonov 1973, Passerone 2006 and 2007, and others). Nearly all is of liquid drops, whose works were divided by 0.78, the median ratio of the liquids' measured tensions to the calculated surface energies. On 18 pairs, changes were 1.21 J/m² off, against 1.36 for predicting none. All 18 were calculated to wet fully, though 13 were measured at over 90°, perhaps on oxidised faces. Each value is then twice the metal's surface energy, whatever the substrate. With one disputed pair, Cu on TiB₂, the method is no better than predicting no change. The height is unchecked. Those pairs are all on TiB₂, ZrB₂ and HfB₂, so the other borides are unchecked, as are films of Sb, Bi and compounds.", "properties": {"work of adhesion": {"bar": "missed, with an error in a change of 1.21 J/m² where at most 0.45 was allowed, and 55% of signs right where 80% were needed", "least_change_taken_as_resolved": "1.3 J/m²"}}}, "warnings": ["To fit the cell, the film is strained by over 7% in one direction, far more than a thick film would hold. The work to part is that strained film's, while the metal's surface energy, which sets the contact angle and caps the work of adhesion, is the unstrained one."], "caution": "Some of these results are doubtful; see the notes after them.", "work_of_adhesion_J_per_m2": 2.59, "work_to_part_J_per_m2": 2.59, "work_to_part_before_sides_relax_J_per_m2": 3.06, "work_to_part_by_PET_MAD_J_per_m2": 2.23, "given_back_as_sides_relax_J_per_m2": {"film": 0.23, "ceramic": 0.24}, "contact_angle_degrees": 16, "metal_surface_energy_J_per_m2": 1.32, "ceramic_surface_energy_mean_of_both_faces_J_per_m2": 3.06, "first_layer_above_highest_ceramic_atom_angstrom": 1.75, "first_layer_to_nearest_ceramic_atom": {"Ga–B": {"least_angstrom": 2.08, "mean_angstrom": 2.35, "film_atoms": 12, "film_atoms_near_the_least": 8, "near_means_within_angstrom": 0.35}, "Ga–Mo": {"least_angstrom": 2.57, "mean_angstrom": 2.71, "film_atoms": 12, "film_atoms_near_the_least": 12, "near_means_within_angstrom": 0.35}}, "in_the_top_angstrom_of_a_cell_of_the_bare_face": "4 B and 4 Mo", "area_angstrom2": 115.5, "film_principal_strains": [0.0651, -0.098], "angle_as_laid_between_film_shortest_in_plane_bond_and_face_shortest_repeat_degrees": 10.5, "k_mesh": [3, 2, 1], "crystals": ["MoB is indexed in I41/amd, with a = 3.111 Å, c = 16.931 Å, as DFT relaxed it. It started from the Crystallography Open Database's entry 9008953, which PET-MAD relaxed first.", "Ga is indexed in Cmce, with a = 4.461 Å, b = 7.564 Å, c = 4.491 Å, as DFT relaxed it."], "structure_relaxed_by_PET_MAD": {"cell_angstrom": [[4.4, 8.747, 0.0], [-8.8, 8.747, 0.0], [0.0, 0.0, 29.321]], "elements": ["B", "B", "B", "B", "B", "B", "Mo", "Mo", "Mo", "Mo", "Mo", "Mo", "Mo", "Mo", "Mo", "Mo", "Mo", "Mo", "B", "B", "B", "B", "B", "B", "B", "B", "B", "B", "B", "B", "Mo", "Mo", "Mo", "Mo", "Mo", "Mo", "Mo", "Mo", "Mo", "Mo", "Mo", "Mo", "B", "B", "B", "B", "B", "B", "B", "B", "B", "B", "B", "B", "Mo", "Mo", "Mo", "Mo", "Mo", "Mo", "Mo", "Mo", "Mo", "Mo", "Mo", "Mo", "B", "B", "B", "B", "B", "B", "B", "B", "B", "B", "B", "B", "Mo", "Mo", "Mo", "Mo", "Mo", "Mo", "Mo", "Mo", "Mo", "Mo", "Mo", "Mo", "B", "B", "B", "B", "B", "B", "Ga", "Ga", "Ga", "Ga", "Ga", "Ga", "Ga", "Ga", "Ga", "Ga", "Ga", "Ga", "Ga", "Ga", "Ga", "Ga", "Ga", "Ga", "Ga", "Ga", "Ga", "Ga", "Ga", "Ga", "Ga", "Ga", "Ga", "Ga", "Ga", "Ga", "Ga", "Ga", "Ga", "Ga", "Ga", "Ga", "Ga", "Ga", "Ga", "Ga", "Ga", "Ga", "Ga", "Ga", "Ga", "Ga", "Ga", "Ga", "Ga", "Ga", "Ga", "Ga", "Ga", "Ga", "Ga", "Ga", "Ga", "Ga", "Ga", "Ga", "Ga", "Ga", "Ga", "Ga", "Ga", "Ga", "Ga", "Ga", "Ga", "Ga", "Ga", "Ga"], "positions_angstrom": [[-5.514, 6.449, 5.5], [-5.514, 15.196, 5.5], [-1.114, 6.449, 5.5], [-4.388, 10.822, 5.5], [0.013, 2.076, 5.5], [0.013, 10.822, 5.5], [-2.19, 11.414, 5.799], [-6.59, 11.414, 5.799], [-2.19, 2.667, 5.799], [-3.31, 15.786, 5.798], [1.09, 7.04, 5.798], [-3.31, 7.04, 5.798], [-1.107, 8.787, 6.126], [-5.507, 8.787, 6.126], [3.294, 8.787, 6.126], [-4.393, 13.161, 6.125], [0.007, 4.414, 6.125], [-4.393, 4.414, 6.125], [-2.172, 13.824, 5.868], [2.228, 5.077, 5.868], [-2.172, 5.077, 5.868], [-3.328, 9.451, 5.869], [-7.728, 9.451, 5.869], [1.072, 9.451, 5.869], [-3.306, 14.566, 7.602], [1.094, 5.819, 7.602], [-3.306, 5.819, 7.602], [-2.195, 10.192, 7.602], [-6.595, 10.192, 7.602], [2.205, 10.192, 7.602], [-4.374, 10.866, 7.812], [0.027, 2.12, 7.812], [0.027, 10.866, 7.812], [-5.528, 6.493, 7.812], [-5.528, 15.239, 7.812], [-1.127, 6.493, 7.812], [-7.7, 8.232, 8.207], [1.1, 8.232, 8.207], [-3.3, 8.232, 8.207], [-2.2, 12.606, 8.207], [-6.6, 12.606, 8.207], [-2.2, 3.859, 8.207], [-4.4, 13.287, 8.384], [-0.0, 4.54, 8.384], [-4.4, 4.54, 8.384], [-1.1, 8.913, 8.384], [-5.5, 8.913, 8.384], [3.3, 8.913, 8.384], [-1.101, 14.002, 9.753], [-5.501, 14.004, 9.745], [-1.107, 5.255, 9.736], [-4.404, 9.624, 9.749], [0.011, 0.886, 9.751], [0.0, 9.635, 9.751], [-2.202, 10.32, 9.922], [-6.59, 10.324, 9.96], [2.209, 10.322, 9.909], [-3.305, 14.695, 9.929], [1.094, 5.951, 9.922], [-3.311, 5.95, 9.955], [-5.516, 7.67, 10.355], [3.29, 7.678, 10.32], [-1.11, 7.666, 10.32], [-4.382, 12.046, 10.33], [0.013, 3.292, 10.309], [0.011, 12.048, 10.344], [-2.193, 12.741, 10.552], [-6.594, 12.728, 10.535], [-2.208, 3.988, 10.53], [-7.702, 8.373, 10.54], [1.095, 8.363, 10.522], [-3.314, 8.344, 10.553], [-3.293, 13.459, 11.968], [1.089, 4.696, 11.893], [-3.296, 4.712, 12.024], [-2.204, 9.067, 11.876], [-6.604, 9.078, 12.007], [2.207, 9.08, 11.905], [-4.413, 9.784, 12.05], [-0.004, 1.043, 12.051], [-0.006, 9.786, 12.012], [-1.079, 14.165, 12.046], [-5.509, 14.179, 12.025], [-1.107, 5.413, 11.995], [-3.34, 15.876, 12.422], [1.068, 7.14, 12.423], [-3.281, 7.137, 12.454], [-2.196, 11.501, 12.418], [-6.572, 11.531, 12.424], [-2.16, 2.748, 12.385], [-4.374, 12.211, 12.603], [0.015, 3.425, 12.589], [0.061, 12.139, 12.672], [-5.54, 7.779, 12.66], [3.247, 7.78, 12.602], [-1.116, 7.787, 12.598], [-3.886, 19.996, 14.531], [-7.162, 17.878, 14.196], [-5.548, 23.877, 14.435], [-9.932, 21.418, 14.589], [-9.044, 26.174, 14.626], [-13.36, 23.451, 14.526], [-2.992, 22.6, 14.141], [-7.462, 20.54, 14.778], [-6.336, 26.828, 14.139], [-10.55, 23.892, 14.484], [-8.66, 28.76, 14.469], [-4.16, 17.353, 14.607], [-5.67, 19.049, 16.133], [-8.683, 16.385, 16.232], [-8.08, 22.455, 16.291], [-11.416, 19.468, 16.361], [-11.07, 25.528, 16.33], [-14.769, 21.92, 16.164], [-5.307, 21.78, 16.108], [-8.921, 18.938, 16.219], [-7.448, 24.872, 16.07], [-11.92, 22.07, 16.196], [-10.678, 28.021, 16.006], [-6.098, 16.118, 16.19], [-4.703, 22.297, 18.614], [-8.37, 19.382, 18.614], [-7.636, 25.213, 18.614], [-11.303, 22.297, 18.614], [-10.57, 28.128, 18.614], [-5.436, 16.466, 18.614], [-2.026, 21.802, 18.614], [-5.693, 18.886, 18.614], [-4.96, 24.717, 18.614], [-8.627, 21.802, 18.614], [-7.893, 27.633, 18.614], [-11.56, 24.717, 18.614], [-6.536, 20.84, 20.039], [-10.203, 17.924, 20.039], [-9.47, 23.755, 20.039], [-13.137, 20.84, 20.039], [-12.403, 26.671, 20.039], [-7.27, 15.008, 20.039], [-3.86, 20.344, 20.039], [-7.526, 17.428, 20.039], [-6.793, 23.259, 20.039], [-10.46, 20.344, 20.039], [-9.727, 26.175, 20.039], [-13.393, 23.259, 20.039], [-3.236, 20.84, 22.396], [-6.903, 17.924, 22.396], [-6.17, 23.755, 22.396], [-9.836, 20.84, 22.396], [-9.103, 26.671, 22.396], [-12.77, 23.755, 22.396], [-3.493, 23.259, 22.396], [-7.16, 20.344, 22.396], [-6.426, 26.175, 22.396], [-10.093, 23.259, 22.396], [-9.36, 29.09, 22.396], [-4.226, 17.428, 22.396], [-5.07, 19.382, 23.821], [-8.736, 16.466, 23.821], [-8.003, 22.297, 23.821], [-11.67, 19.382, 23.821], [-10.936, 25.213, 23.821], [-14.603, 22.297, 23.821], [-5.326, 21.802, 23.821], [-8.993, 18.886, 23.821], [-8.26, 24.717, 23.821], [-11.927, 21.802, 23.821], [-11.193, 27.633, 23.821], [-6.06, 15.97, 23.821]]}, "structure_relaxed_by_DFT": {"cell_angstrom": [[4.4, 8.747, 0.0], [-8.8, 8.747, 0.0], [0.0, 0.0, 29.321]], "elements": ["B", "B", "B", "B", "B", "B", "Mo", "Mo", "Mo", "Mo", "Mo", "Mo", "Mo", "Mo", "Mo", "Mo", "Mo", "Mo", "B", "B", "B", "B", "B", "B", "B", "B", "B", "B", "B", "B", "Mo", "Mo", "Mo", "Mo", "Mo", "Mo", "Mo", "Mo", "Mo", "Mo", "Mo", "Mo", "B", "B", "B", "B", "B", "B", "B", "B", "B", "B", "B", "B", "Mo", "Mo", "Mo", "Mo", "Mo", "Mo", "Mo", "Mo", "Mo", "Mo", "Mo", "Mo", "B", "B", "B", "B", "B", "B", "B", "B", "B", "B", "B", "B", "Mo", "Mo", "Mo", "Mo", "Mo", "Mo", "Mo", "Mo", "Mo", "Mo", "Mo", "Mo", "B", "B", "B", "B", "B", "B", "Ga", "Ga", "Ga", "Ga", "Ga", "Ga", "Ga", "Ga", "Ga", "Ga", "Ga", "Ga", "Ga", "Ga", "Ga", "Ga", "Ga", "Ga", "Ga", "Ga", "Ga", "Ga", "Ga", "Ga", "Ga", "Ga", "Ga", "Ga", "Ga", "Ga", "Ga", "Ga", "Ga", "Ga", "Ga", "Ga", "Ga", "Ga", "Ga", "Ga", "Ga", "Ga", "Ga", "Ga", "Ga", "Ga", "Ga", "Ga", "Ga", "Ga", "Ga", "Ga", "Ga", "Ga", "Ga", "Ga", "Ga", "Ga", "Ga", "Ga", "Ga", "Ga", "Ga", "Ga", "Ga", "Ga", "Ga", "Ga", "Ga", "Ga", "Ga", "Ga"], "positions_angstrom": [[-5.514, 6.449, 5.5], [-5.514, 15.196, 5.5], [-1.114, 6.449, 5.5], [-4.388, 10.822, 5.5], [0.013, 2.076, 5.5], [0.013, 10.822, 5.5], [-2.19, 11.414, 5.799], [-6.59, 11.414, 5.799], [-2.19, 2.667, 5.799], [-3.31, 15.786, 5.798], [1.09, 7.04, 5.798], [-3.31, 7.04, 5.798], [-1.107, 8.787, 6.126], [-5.507, 8.787, 6.126], [3.294, 8.787, 6.126], [-4.393, 13.161, 6.125], [0.007, 4.414, 6.125], [-4.393, 4.414, 6.125], [-2.172, 13.824, 5.868], [2.228, 5.077, 5.868], [-2.172, 5.077, 5.868], [-3.328, 9.451, 5.869], [-7.728, 9.451, 5.869], [1.072, 9.451, 5.869], [-3.306, 14.566, 7.602], [1.094, 5.819, 7.602], [-3.306, 5.819, 7.602], [-2.195, 10.192, 7.602], [-6.595, 10.192, 7.602], [2.205, 10.192, 7.602], [-4.374, 10.866, 7.812], [0.027, 2.12, 7.812], [0.027, 10.866, 7.812], [-5.528, 6.493, 7.812], [-5.528, 15.239, 7.812], [-1.127, 6.493, 7.812], [-7.7, 8.232, 8.207], [1.1, 8.232, 8.207], [-3.3, 8.232, 8.207], [-2.2, 12.606, 8.207], [-6.6, 12.606, 8.207], [-2.2, 3.859, 8.207], [-4.4, 13.287, 8.384], [0.0, 4.54, 8.384], [-4.4, 4.54, 8.384], [-1.1, 8.913, 8.384], [-5.5, 8.913, 8.384], [3.3, 8.913, 8.384], [-1.1, 14.001, 9.737], [-5.495, 14.007, 9.741], [-1.104, 5.26, 9.724], [-4.405, 9.618, 9.733], [0.002, 0.88, 9.737], [-0.002, 9.63, 9.744], [-2.205, 10.317, 9.896], [-6.601, 10.316, 9.92], [2.196, 10.312, 9.894], [-3.299, 14.689, 9.9], [1.105, 5.946, 9.896], [-3.306, 5.941, 9.921], [-5.519, 7.667, 10.346], [3.287, 7.677, 10.334], [-1.105, 7.672, 10.337], [-4.385, 12.044, 10.331], [0.012, 3.294, 10.314], [0.008, 12.048, 10.344], [-2.197, 12.73, 10.536], [-6.598, 12.73, 10.53], [-2.218, 3.984, 10.519], [-7.698, 8.372, 10.536], [1.101, 8.36, 10.53], [-3.307, 8.339, 10.543], [-3.279, 13.444, 11.953], [1.104, 4.694, 11.887], [-3.278, 4.705, 12.018], [-2.221, 9.059, 11.873], [-6.618, 9.065, 11.996], [2.195, 9.079, 11.938], [-4.43, 9.768, 12.003], [-0.017, 1.036, 12.012], [-0.021, 9.78, 12.004], [-1.071, 14.143, 12.009], [-5.484, 14.174, 12.004], [-1.087, 5.39, 11.962], [-3.351, 15.86, 12.382], [1.061, 7.136, 12.422], [-3.301, 7.129, 12.447], [-2.182, 11.494, 12.418], [-6.558, 11.511, 12.4], [-2.16, 2.745, 12.361], [-4.372, 12.207, 12.58], [0.011, 3.423, 12.576], [0.074, 12.137, 12.671], [-5.55, 7.771, 12.638], [3.242, 7.793, 12.62], [-1.114, 7.789, 12.608], [-3.938, 19.95, 14.453], [-7.386, 17.882, 14.24], [-5.539, 23.891, 14.378], [-9.862, 21.422, 14.556], [-9.066, 26.14, 14.543], [-13.364, 23.451, 14.515], [-2.971, 22.597, 14.141], [-7.343, 20.65, 14.778], [-6.348, 26.86, 14.124], [-10.507, 23.872, 14.409], [-8.735, 28.739, 14.422], [-4.247, 17.368, 14.496], [-5.725, 19.004, 16.105], [-8.647, 16.407, 16.196], [-8.056, 22.559, 16.251], [-11.413, 19.541, 16.304], [-11.184, 25.457, 16.23], [-14.741, 21.911, 16.142], [-5.189, 21.803, 16.07], [-8.916, 19.016, 16.188], [-7.343, 24.999, 16.012], [-11.838, 22.152, 16.152], [-10.71, 27.956, 15.957], [-6.06, 16.167, 16.156], [-4.676, 22.323, 18.59], [-8.342, 19.407, 18.59], [-7.609, 25.238, 18.59], [-11.276, 22.323, 18.59], [-10.543, 28.154, 18.59], [-5.409, 16.492, 18.59], [-1.999, 21.827, 18.59], [-5.666, 18.912, 18.59], [-4.932, 24.743, 18.59], [-8.599, 21.827, 18.59], [-7.866, 27.658, 18.59], [-11.533, 24.743, 18.59], [-6.509, 20.865, 20.015], [-10.176, 17.95, 20.015], [-9.443, 23.781, 20.015], [-13.109, 20.865, 20.015], [-12.376, 26.696, 20.015], [-7.242, 15.034, 20.015], [-3.832, 20.369, 20.015], [-7.499, 17.454, 20.015], [-6.766, 23.285, 20.015], [-10.433, 20.369, 20.015], [-9.699, 26.2, 20.015], [-13.366, 23.285, 20.015], [-3.209, 20.865, 22.372], [-6.876, 17.95, 22.372], [-6.142, 23.781, 22.372], [-9.809, 20.865, 22.372], [-9.076, 26.696, 22.372], [-12.743, 23.781, 22.372], [-3.466, 23.285, 22.372], [-7.133, 20.369, 22.372], [-6.399, 26.2, 22.372], [-10.066, 23.285, 22.372], [-9.333, 29.116, 22.372], [-4.199, 17.454, 22.372], [-5.042, 19.407, 23.797], [-8.709, 16.492, 23.797], [-7.976, 22.323, 23.797], [-11.643, 19.407, 23.797], [-10.909, 25.238, 23.797], [-14.576, 22.323, 23.797], [-5.299, 21.827, 23.797], [-8.966, 18.912, 23.797], [-8.233, 24.743, 23.797], [-11.9, 21.827, 23.797], [-11.166, 27.658, 23.797], [-6.033, 15.996, 23.797]]}, "notes_on_the_results": {"warnings": ["The first layer's atoms have moved sideways against one another by 0.7 Å in rms, so that layer has turned or rearranged under the rest of the film, and the results are for that structure. In PET-MAD this placing takes 2.23 J/m² to part, against a median of 2.21 for all 16.", "Ga(010) is a costly face of α-Ga (1.32 J/m², against 0.75 for (100) by the same method), so it overstates how strongly gallium can hold."]}, "run_times": ["search of a film's placings with PET-MAD (168 atoms): 172 s on 16 vCPUs (AMD EPYC).", "r²SCAN+rVV10 relaxation of a slab, 6 runs (72 to 168 atoms): 82 to 3,090 s each on 16 vCPUs (Intel Xeon)."]}